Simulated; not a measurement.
{"fragment": "Rh(CO)4", "formula": "RhC4O4", "face": "Rh(111)", "about": "Part of a network of reactions for the thermal atomic layer deposition of Rh on itself. The slab was cut from the crystal at rev-vdW-DF2's lattice (a = 3.811 Å), and is 6.6 Å thick, with its lowest 50% of atoms held. In rev-vdW-DF2's tests of this slab with Cl, CO and an adatom, a finer k-mesh than the energies' moved an energy of adsorption by up to 0.01 eV (0.6%), a wider cell (where the site was the same) by 0.04 eV (2.1%), and more held layers by 0.06 eV (3.0%), where the percentages are of those energies' mean size. The clean slab has no moment in rev-vdW-DF2, but r²SCAN+rVV10 has a magnetic state that is 3 meV an atom lower, which isn't used.", "method": "Plane-wave PAW DFT. rev-vdW-DF2 made the structures and vibrations, from starts that learned potentials proposed, and r²SCAN+rVV10, optB88-vdW and RPBE are single points on those structures. optB88-vdW is close kin to rev-vdW-DF2, so their agreement shows little, and RPBE has no dispersion, so it binds large fragments too weakly. A star marks what is adsorbed. Each fragment is alone in its cell on a clean face, where a film that grows is crowded and rough. Energies are electronic, with no zero-point energy unless they say so. The slab is Rh64, with its lowest 32 atoms held, in a cell of 1.01 nm² by 25 Å, with a dipole correction. Its k-mesh is 2×2 shifted for structures and 3×3 shifted for energies, which are extrapolated from a Gaussian smearing of 0.2 eV. Each energy had a search for lower electronic states. rev-vdW-DF2's also tested for a magnet, and the other methods have spin only where it found one. Free molecules and solids were relaxed in rev-vdW-DF2 too, in cells and meshes of their own, and each method has one cutoff for them and the slab. Atoms count as bonded within 1.22 times the sum of their covalent radii plus 0.1 Å, and hollows of different stacking aren't told apart. Wavenumbers are with the slab held still, so by the reduced mass the stretch of a bond to one of its atoms is too low, by up to about half where that atom is much the lighter.", "search": "The learned potential PET-MAD relaxed 112 starts, which were made by docking it at random sites. It then tried 96 changes to the lowest. Another learned potential relaxed 144 more starts. DFT relaxed 3 of the proposed structures.", "known_errors": ["Against 9 binding energies of H, O and small molecules on Ru, Rh and Ir, derived from measurements, the mean absolute error was 0.33 eV (29% of the mean size) in rev-vdW-DF2, 0.49 (43%) in r²SCAN+rVV10, 0.33 (29%) in optB88-vdW and 0.29 (25%) in RPBE. In rev-vdW-DF2, all of them were too strong. RPBE's error is mostly that of NH₃ and two alkanes, which it binds too weakly or not at all. In rev-vdW-DF2, 7 differences between them of over 0.2 eV (0.61 on average) were 25% off, and 100% had the right sign. So rev-vdW-DF2 missed our pass mark (0.2 eV and 25%, with differences under 50% off and 85% right in sign). Trends between faces are barely tested. No measured case had a halogen, a precursor or a large ligand, or was on Mo or a compound.", "In all 26 whole reactions that were checked against tabulated enthalpies (of metal halides, carbonyls and RuO₄), all four methods put the way from the gaseous precursor to the film too far uphill, by a mean 1.6 to 1.9 eV a molecule (47% to 57% of the mean size). Their spread doesn't show this error, and how it's shared among the steps is unknown.", "A random 75 early fragments were searched again, about three times as hard and from another seed. In rev-vdW-DF2 that found a state over 0.1 eV lower (3% of a mean formation energy) in 6 of them, by at most 0.8 eV. The larger ones among them had had about 50 to 65 starts on PET-MAD, where later ones have 112."], "first_starts_that_became_something_else_on_PET-MAD": {"Rh(CO)3* + CO*": 45, "Rh(CO)2* + 2 CO*": 11, "Rh(CO)* + 3 CO*": 1}, "formation_energy_eV": {"reaction": "Rh(solid) + 4 CH4(g) + 4 H2O(g) → Rh(CO)4* + 12 H2(g)", "r²SCAN+rVV10": 5.14, "optB88-vdW": 4.33, "RPBE": 6.23, "signs": "agree"}, "in_rev-vdW-DF2": {"bonded": "Rh to 3 Rh; C to 3 Rh; C to 1 Rh (×2)", "bonds_to_the_slab_Å": {"Rh1–Rh(s)": [2.71, 2.79, 2.85], "C2–Rh(s)": [2.02, 2.06, 2.07], "C6–Rh(s)": [1.97], "C8–Rh(s)": [2.0]}, "own_bonds_Å": {"Rh1–O3": 2.38, "C2–O3": 1.22, "Rh1–C4": 1.91, "C4–O5": 1.15, "Rh1–C6": 2.05, "C6–O7": 1.18, "Rh1–C8": 1.97, "C8–O9": 1.19}, "bader_charge_e": -0.49, "bader_charges_e": {"Rh1": 0.5, "C2": 0.61, "O3": -1.06, "C4": 1.02, "O5": -1.08, "C6": 0.86, "O7": -1.08, "C8": 0.82, "O9": -1.09}, "work_function_eV": {"clean": 5.43, "with_it": 5.89}, "d_band_centre_of_the_bonded_atoms_when_clean_eV": -1.77, "largest_move_of_a_slab_atom_Å": 0.19, "wavenumbers_cm-1": "43 46 52 60 80 92 136 175 209 220 226 341 347 359 376 391 399 405 412 434 446 472 567 1537 1748 1811 2041", "poses_and_their_eV_above_it_on_the_structures_mesh": [["Rh to 3 Rh; C to 3 Rh; C to 1 Rh (×2)", 0.0], ["Rh to 3 Rh; C to 3 Rh; C to 1 Rh (×2)", 0.07], ["Rh to 3 Rh; C to 1 Rh (×3)", 0.47]], "structure_Å": "Rh1 0.00 0.00 2.39; C2 1.12 -2.31 1.35; O3 0.98 -2.16 2.55; C4 0.02 0.18 4.28; O5 0.02 0.33 5.42; C6 -1.90 -0.74 2.14; O7 -2.71 -1.00 2.94; C8 -0.55 1.87 2.08; O9 -0.93 2.79 2.72; Rh(s) -1.64 -0.76 0.18; Rh(s) 1.12 -0.73 0.03; Rh(s) -0.24 1.62 0.12; Rh(s) -0.27 -3.12 0.06; Rh(s) 2.48 -3.11 0.09"}, "notes_on_the_results": {"doubts": ["It has a ligand that touches its Rh only by another atom than the usual C, which is 2.77 Å away."]}, "run_times": ["a search for a fragment's poses with the learned potential PET-MAD (73 atoms): 843 s on 16 vCPUs (AMD EPYC).", "relaxations with a learned potential, and not DFT (73 atoms): 19 s on one shared H100.", "rev-vdW-DF2 relaxation of a slab, 4 runs (64 to 73 atoms): 27 to 424 s each on 16 vCPUs (AMD EPYC).", "rev-vdW-DF2 single point on a slab, with a search for lower electronic states, 3 runs (64 to 73 atoms): 18 to 501 s each on 16 vCPUs (AMD EPYC).", "r²SCAN+rVV10 single point on a slab, with a search for lower electronic states, 2 runs (64 to 73 atoms): 101 to 203 s each on 16 vCPUs (AMD EPYC).", "optB88-vdW single point on a slab, with a search for lower electronic states, 2 runs (64 to 73 atoms): 40 to 67 s each on 16 vCPUs (AMD EPYC).", "RPBE single point on a slab, with a search for lower electronic states, 2 runs (64 to 73 atoms): 29 to 53 s each on 16 vCPUs (AMD EPYC).", "rev-vdW-DF2 force constants of an adsorbate by finite differences in the DFT code, 2 runs (73 atoms): 545 to 617 s each on 16 vCPUs (AMD EPYC)."]}